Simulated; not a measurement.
{"formula": "La3YRh8", "space_group": "R3m", "property": "relaxed structure and formation energy", "method": {"name": "r²SCAN", "program": "dft", "known_error": "On alloys and other crystals with few anions or none in our tests, it missed measured formation enthalpies by 0.05 eV per atom and volumes by 1.5% on average. Its competing phases and elements may have used any of our builds. Put on one zero, their energies agreed within 0.13 meV per atom in nine of ten, but about one magnetic run in fifty ended in another state."}, "notes": ["A learned potential took the relaxation's first steps, and DFT finished it. No distortion of lower symmetry was looked for, except any that an order of spins or orbitals brings, so the crystal may be unstable against one.", "The hull is built from a list of measured and predicted phases of these elements, in the same method. Most of those were relaxed by a learned potential and then loosely by DFT, which in a few left the potential's cell as it was.", "In our tests the cohesive energies of 22 transition metals missed by 0.4 eV per atom on average, and a compound carries its elements' errors in proportion.", "The states at the Fermi level are averaged over about 0.1 eV.", "A label such as La1 counts that element's sites, in the structure's order.", "The formation energy is relative to double hcp La, hcp Y (ferromagnetic in r²SCAN, unlike the real metal; the moments lower that metal by about 40 meV per Y atom) and fcc Rh.", "Our list of phases has no other structure of this formula, so none was compared."], "structure": {"cell": {"a": 5.384, "c": 26.407}, "sites": [["La", "3a", 0, 0, 0], ["La", "3a", 0, 0, 0.1247], ["La", "3a", 0, 0, 0.4997], ["Y", "3a", 0, 0, 0.6249], ["Rh", "3a", 0, 0, 0.3121], ["Rh", "3a", 0, 0, 0.8124], ["Rh", "9b", 0.1672, 0.8328, 0.3944], ["Rh", "9b", 0.1665, 0.8335, 0.8969]], "relaxed_in": "r²SCAN", "before_relaxation": {"source": "a calculated one from the Alexandria database", "space_group": "R3m", "cell": {"a": 5.42, "c": 26.616}, "sites": [["La", "3a", 0, 0, 0], ["La", "3a", 0, 0, 0.1248], ["La", "3a", 0, 0, 0.4998], ["Y", "3a", 0, 0, 0.625], ["Rh", "3a", 0, 0, 0.3122], ["Rh", "3a", 0, 0, 0.8125], ["Rh", "9b", 0.1671, 0.8329, 0.3946], ["Rh", "9b", 0.1665, 0.8335, 0.8969]]}}, "values": {"formation_energy_eV_per_atom": -0.728, "energy_above_hull_meV_per_atom": 14, "cohesive_energy_eV_per_atom": 5.68, "band_gap_eV": 0.0, "states_at_fermi_level_per_eV_per_atom": 0.42, "unenhanced_sommerfeld_coefficient_mJ_per_K2_per_mol_of_atoms": 0.98, "density_g_per_cm3": 9.99, "volume_Å3_per_atom": 18.41, "magnetic_order": "none", "dimensions_of_bonding": 3, "is_polar": true, "nearest_neighbours_Å": {"Rh–Rh": 2.66, "La–Rh": 3.13, "Y–Rh": 3.13}, "neighbours": {"La1": "12 Rh (3 at 3.13, 6 at 3.14 and 3 at 3.16 Å), 1 La at 3.29 Å and 3 Y at 3.30 Å", "La2": "12 Rh (3 at 3.16, 6 at 3.17 and 3 at 3.19 Å) and 4 La (1 at 3.29 and 3 at 3.30 Å)", "La3": "12 Rh (3 at 3.16, 6 at 3.18 and 3 at 3.19 Å), 3 La at 3.30 Å and 1 Y at 3.30 Å", "Y": "12 Rh (3 at 3.13, 6 at 3.14 and 3 at 3.16 Å) and 4 La at 3.30 Å", "Rh1": "6 Rh (3 at 2.66 and 3 at 2.68 Å), 3 Y at 3.16 Å and 3 La at 3.16 Å [icosahedron]", "Rh2": "6 Rh at 2.72 Å and 6 La at 3.16 Å [icosahedron]", "Rh3": "6 Rh (3 at 2.68, 2 at 2.70 and 1 at 2.72 Å), 1 Y at 3.13 Å and 5 La (2 at 3.14, 2 at 3.17 and 1 at 3.19 Å) [icosahedron]", "Rh4": "6 Rh (1 at 2.66, 4 at 2.69 and 1 at 2.72 Å), 4 La (1 at 3.13, 2 at 3.18 and 1 at 3.19 Å) and 2 Y at 3.14 Å [icosahedron]"}, "lowest_mixture_of_other_formulas": [{"formula": "LaRh2", "space_group": "Fd-3m", "share_of_atoms": 0.75, "formation_energy_eV_per_atom": -0.731, "structure_is_from": "the Materials Project"}, {"formula": "YRh2", "space_group": "Fd-3m", "share_of_atoms": 0.25, "formation_energy_eV_per_atom": -0.774, "structure_is_from": "the Materials Project"}], "energy_above_that_mixture_meV_per_atom": 14}, "notes_on_the_results": {"notes": ["The relaxed crystal is itself among the listed phases, one from Alexandria.", "No lower state came from starting with parallel spins."]}, "run_times": {"relaxation_and_ground_state": ["The learned potential PET-MAD, first guess at the structure, which DFT may not use (12 atoms): 10 s on 4 vCPUs (AMD EPYC).", "r²SCAN single point, 5 runs (12 atoms): from 19 s (49 k-points, spin-polarised) to 40 s (500 k-points) on 4 vCPUs (AMD EPYC), summing to 2.5 min.", "r²SCAN relaxation (12 atoms, 196 k-points, 5 steps): 16 s on 16 vCPUs (AMD EPYC).", "r²SCAN single point with band energies (12 atoms, 242 k-points, bands at 98 k-points): 19 s on 16 vCPUs (AMD EPYC).", "Together these used 20 vCPU-minutes."]}}